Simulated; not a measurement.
{"formula": "HgCdS2", "space_group": "Pna2_1", "property": "refractive index and optical absorption", "method": {"name": "r²SCAN+rVV10 by independent particles, moved to HSE06's gap, without excitons, local fields, phonons or spin–orbit coupling", "program": "dft", "known_error": "In our tests on 54 crystals with direct gaps over 1.2 eV, it missed the refractive index measured below the gap by 3% on average, while Abbe numbers were about a quarter too high, and absorption near the edge was often only half the measured."}, "notes": ["The onsets share the error of HSE06's gap. In our tests on 150 semiconductors to which it gave 1 to 4 eV, HSE06 missed the measured gap by 0.3 eV on average, and was up to about 1 eV too narrow in ionic ones.", "The remaining notes are on the crystal's structure and ground state.", "Without spin–orbit coupling, a narrow gap in r²SCAN+rVV10 of a compound of Sb, Te, Hg or Tl can be too wide as well as too narrow."], "structure": {"cell": {"a": 7.2, "b": 8.304, "c": 6.777}, "sites": [["Hg", "4a", 0.0834, 0.1245, 0], ["Cd", "4a", 0.0838, 0.6245, 0.0002], ["S", "4a", 0.0821, 0.6237, 0.6261], ["S", "4a", 0.0844, 0.1269, 0.6224]], "relaxed_in": "r²SCAN+rVV10", "starting_structure": "a calculated one from the Alexandria database"}, "values": {"refractive_index_at_long_wavelengths": 2.54, "electronic_permittivity": 6.44, "refractive_index_at_589_nm": 2.66, "refractive_index_at_589_nm_by_polarisation": {"along a": 2.64, "along b": 2.65, "along c": 2.68}, "birefringence_at_long_wavelengths": 0.004, "birefringence_at_589_nm": 0.036, "abbe_number": null, "onset_of_direct_absorption_at_1_per_μm_eV": 1.35, "onset_above_band_gap_eV": 0.03, "onset_of_direct_absorption_at_10_per_μm_eV": 2.69, "direct_absorption_at_589_nm_per_μm": 7.2, "efficiency_of_an_ideal_solar_cell_0.5_μm_thick_by_direct_absorption_percent": 32.2}, "ground_state": {"method": "r²SCAN+rVV10", "program": "dft", "energy_above_hull_meV_per_atom": 25, "magnetic_order": "none"}, "notes_on_the_results": {"notes": ["Every transition is moved up by 0.63 eV, which makes the least direct gap 1.32 eV, as in HSE06. That is also its band gap.", "The transition across r²SCAN+rVV10's least direct gap, at Γ, is allowed: its Kane energy 2|p|²/m is 4.99 eV, as a mean over polarisations (7.5 along a, 7.5 along b and 0.00 along c). That is summed over the 2 transitions within about 0.03 eV of the lowest. Another strong transition lies only 0.08 eV higher, and isn't counted.", "The polarisations' onsets lie close together: their spread, from where one reaches 1 per μm to where all do, is 0.07 eV.", "Up to 8 eV, the mean ε₂, smoothed, has peaks of 5.4 at 6.0 eV and 8.7 at 7.5 eV.", "Light of 589 nm lies above the direct gap, so the index there is the real part of a complex one, which we haven't tested and which can change fast with the wavelength. The mean index doesn't rise from 656 nm to 486, where it is 2.69 and 2.64, so it has no Abbe number.", "Sunlight (AM1.5G) offers 35.4 mA/cm² above the band gap of 1.32 eV, of which a film 500 nm thick on a mirror, with no reflection at its front, absorbs 34.1. With only the radiative loss of a perfect absorber with that gap, a film's efficiency would be 32.2%."]}, "run_times": {"this_property": ["HSE06 single point with band energies (16 atoms, 54 k-points, bands at 3 k-points): 51 s on 32 vCPUs (AMD EPYC).", "r²SCAN+rVV10 single point with independent-particle optics, 2 runs (16 atoms, 96 k-points): 23 s (1 k-point for the optics, 25 empty bands) and 6.5 min (74 empty bands) on 16 vCPUs (AMD EPYC).", "Together these used 2.3 vCPU-hours."]}}